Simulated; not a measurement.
{"formula": "Ti8Mo2Ir", "space_group": "C2/m", "property": "magnetic ground state among collinear orders", "method": {"name": "r²SCAN", "program": "dft", "known_error": "On metals with no moment on V to Ni or in an f shell in our tests, it told rightly whether a magnet has a net moment or is an antiferromagnet in 4 of 7, gave moments to 7 of 18 that have no magnetic order, and made weak magnets' moments several times too large. Its competing phases and elements may have used any of our builds. Put on one zero, their energies agreed within 0.13 meV per atom in nine of ten, but about one magnetic run in fifty ended in another state."}, "notes": ["The values leave out spin–orbit coupling."], "structure": {"cell": {"a": 14.918, "b": 4.562, "c": 5.221, "beta": 91.77}, "sites": [["Ti", "4i", 0.0863, 0, 0.4347], ["Ti", "4i", 0.1791, 0, 0.9307], ["Ti", "4i", 0.358, 0, 0.7681], ["Ti", "4i", 0.4537, 0, 0.2635], ["Mo", "4i", 0.2703, 0, 0.3519], ["Ir", "2a", 0, 0, 0]], "relaxed_in": "r²SCAN", "starting_structure": "a calculated one from the Alexandria database"}, "values": {"magnetic_order": "none", "kind_of_order_is_decided_in_this_method": true, "net_moment_μB_per_formula_unit": 0.0}, "ground_state": {"method": "r²SCAN", "program": "dft", "energy_above_hull_meV_per_atom": 24}, "notes_on_the_results": {"notes": ["No lower state came from starting with parallel or opposed spins. The first, coarse run had moments, which died in the relaxation."]}}